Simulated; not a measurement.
{"formula": "Sr2SnSe5", "space_group": "P2_12_12", "property": "formation and cohesive energy", "units": {"formation energy": "eV per atom", "cohesive energy": "eV per atom"}, "notes": ["The measured volume is a single paper's, mostly at room temperature, and other papers' can differ from it by 1 or 2%.", "These energies are for 0 K, without zero-point motion, and without spin–orbit coupling unless their method names it.", "The starting structure is a measured one from the Crystallography Open Database, with 64 atoms in the primitive cell.", "A method without structure_from relaxed the crystal itself. Its time sums all of its runs on this crystal, with any search of magnetic orders. A method with structure_from starts from that ground state, whose runs its time leaves out, and so does one with relaxed_again_from, which then relaxes the crystal by its own method. Runs on elements and free atoms, which many crystals share, are mostly left out too. Machines differ, so like runs' times can differ severalfold. K-points are counted before symmetry."], "calculated": {"the local density approximation": [{"method": "LDA", "program": "our DFT code", "notes": ["Its PAW files were made for PBE, and in tests two programs' LDA formation energies typically differed by 0.01 eV per atom, and by 0.02 in oxides."], "values": {"formation energy": -1.223}, "volume_above_measured_percent": -6.4, "vCPU_hours": 4.4, "longest_run": "Our DFT code, LDA single point (64 atoms, 36 k-points): 6.2 min on 16 vCPUs (Intel Xeon)"}], "GGAs": [{"method": "AM05", "program": "VASP 6.6.1", "values": {"formation energy": -1.176}, "volume_above_measured_percent": -0.7}, {"method": "BLYP", "program": "our DFT code", "values": {"formation energy": -1.173}, "volume_above_measured_percent": 12.1, "vCPU_hours": 3.1, "longest_run": "Our DFT code, BLYP relaxation (64 atoms, 8 k-points, 8 steps): 3.8 min on 16 vCPUs (Intel Xeon)"}, {"method": "PBE", "program": "VASP 6.6.1", "values": {"formation energy": -1.177}, "volume_above_measured_percent": 4.0}, {"method": "PBE", "program": "our DFT code", "values": {"formation energy": -1.179}, "volume_above_measured_percent": 4.0, "vCPU_hours": 5.5, "longest_run": "Our DFT code, PBE single point with band energies (64 atoms, 18 k-points, bands at 13 k-points): 6.8 min on 16 vCPUs (Intel Xeon)"}, {"method": "PBEsol", "program": "our DFT code", "values": {"formation energy": -1.199}, "volume_above_measured_percent": -2.7, "vCPU_hours": 3.4, "longest_run": "Our DFT code, PBEsol single point (64 atoms, 45 k-points): 3.5 min on 16 vCPUs (Intel Xeon)"}, {"method": "PBEsol", "program": "VASP 6.6.1", "values": {"formation energy": -1.196}, "volume_above_measured_percent": -2.6}, {"method": "revPBE", "program": "our DFT code", "values": {"formation energy": -1.116}, "volume_above_measured_percent": 8.3, "vCPU_hours": 2.7, "longest_run": "Our DFT code, revPBE single point with band energies (64 atoms, 8 k-points, bands at 33 k-points): 5.8 min on 16 vCPUs (Intel Xeon)", "notes_on_the_results": {"notes": ["Its formation energy is from fcc Sr (space group Fm-3m, ferromagnetic in revPBE, unlike the real metal), grey Sn (space group Fd-3m) and trigonal Se (space group P3_121)."]}}, {"method": "RPBE", "program": "our DFT code", "values": {"formation energy": -1.098}, "volume_above_measured_percent": 9.9, "vCPU_hours": 2.8, "longest_run": "Our DFT code, RPBE single point with band energies (64 atoms, 8 k-points, bands at 33 k-points): 4.1 min on 16 vCPUs (Intel Xeon)", "notes_on_the_results": {"notes": ["Its formation energy is from fcc Sr (space group Fm-3m, ferromagnetic in RPBE, unlike the real metal), grey Sn (space group Fd-3m) and trigonal Se (space group P3_121)."]}}], "GGAs with dispersion forces": [{"method": "BEEF-vdW", "program": "VASP 6.6.1", "values": {"formation energy": -1.214}, "volume_above_measured_percent": 6.7}, {"method": "optB86b-vdW", "program": "VASP 6.6.1", "values": {"formation energy": -1.242}, "volume_above_measured_percent": -0.4}, {"method": "optB88-vdW", "program": "VASP 6.6.1", "values": {"formation energy": -1.264}, "volume_above_measured_percent": 1.7}, {"method": "PBE+D3", "program": "our DFT code", "values": {"formation energy": -1.23}, "volume_above_measured_percent": -2.0, "vCPU_hours": 3.4, "longest_run": "Our DFT code, PBE+D3 single point with band energies (64 atoms, 18 k-points, bands at 36 k-points): 2.9 min on 16 vCPUs (AMD EPYC)"}, {"method": "rev-vdW-DF2", "program": "VASP 6.6.1", "values": {"formation energy": -1.232}, "volume_above_measured_percent": -0.1}, {"method": "revPBE+D3", "program": "our DFT code", "values": {"formation energy": -1.244}, "volume_above_measured_percent": -3.7, "vCPU_hours": 3.8, "longest_run": "Our DFT code, revPBE+D3 relaxation (64 atoms, 12 k-points, 6 steps): 3.2 min on 16 vCPUs (Intel Xeon)"}, {"method": "rVV10", "program": "VASP 6.6.1", "values": {"formation energy": -1.197}, "volume_above_measured_percent": 4.1}, {"method": "vdW-DF-cx", "program": "VASP 6.6.1", "values": {"formation energy": -1.234}, "volume_above_measured_percent": -2.0}, {"method": "vdW-DF2", "program": "VASP 6.6.1", "values": {"formation energy": -1.223}, "volume_above_measured_percent": 12.0}, {"method": "vdW-DF3-opt2", "program": "VASP 6.6.1", "values": {"formation energy": -1.232}, "volume_above_measured_percent": -0.9}], "meta-GGAs": [{"method": "LAK", "program": "VASP 6.6.1", "values": {"formation energy": -1.29}, "volume_above_measured_percent": 7.1}, {"method": "MS2", "program": "VASP 6.6.1", "values": {"formation energy": -1.27}, "volume_above_measured_percent": 1.1}, {"method": "r²SCAN", "program": "our DFT code", "values": {"formation energy": -1.372, "cohesive energy": 3.81}, "volume_above_measured_percent": 2.5, "vCPU_hours": 2.6, "longest_run": "Our DFT code, r²SCAN single point with band energies (64 atoms, 8 k-points, bands at 34 k-points): 2.5 min on 16 vCPUs (AMD EPYC)"}, {"method": "r²SCAN", "program": "VASP 6.6.1", "values": {"formation energy": -1.372, "cohesive energy": 3.8}, "volume_above_measured_percent": 2.4}, {"method": "r²SCAN", "program": "ABINIT 10.8.3", "values": {"formation energy": -1.374}, "volume_above_measured_percent": 2.3}, {"method": "r²SCAN+D3", "program": "our DFT code", "values": {"formation energy": -1.404}, "volume_above_measured_percent": -0.2, "vCPU_hours": 3.2, "longest_run": "Our DFT code, r²SCAN+D3 single point (64 atoms, 8 k-points, spin-polarised): 4.1 min on 16 vCPUs (Intel Xeon)", "notes_on_the_results": {"notes": ["Its formation energy is from fcc Sr (space group Fm-3m, ferromagnetic in r²SCAN+D3, unlike the real metal; the moments lower it by about 8 meV per atom), grey Sn (space group Fd-3m) and trigonal Se (space group P3_121)."]}}, {"method": "r²SCAN+D4", "program": "our DFT code", "values": {"formation energy": -1.38}, "volume_above_measured_percent": 1.6, "vCPU_hours": 2.8, "longest_run": "Our DFT code, r²SCAN+D4 single point with band energies (64 atoms, 8 k-points, bands at 34 k-points): 3.1 min on 16 vCPUs (Intel Xeon)", "notes_on_the_results": {"notes": ["Its formation energy is from fcc Sr (space group Fm-3m, ferromagnetic in r²SCAN+D4, unlike the real metal; the moments lower it by about 8 meV per atom), grey Sn (space group Fd-3m) and trigonal Se (space group P3_121)."]}}, {"method": "r²SCAN+rVV10", "program": "our DFT code", "values": {"formation energy": -1.394, "cohesive energy": 4.0}, "volume_above_measured_percent": 0.0, "vCPU_hours": 3.0, "longest_run": "Our DFT code, r²SCAN+rVV10 single point (64 atoms, 8 k-points, spin-polarised): 3.4 min on 16 vCPUs (Intel Xeon)", "notes_on_the_results": {"notes": ["Its formation energy is from fcc Sr (space group Fm-3m, ferromagnetic in r²SCAN+rVV10, unlike the real metal; the moments lower it by about 8 meV per atom), grey Sn (space group Fd-3m) and trigonal Se (space group P3_121)."]}}, {"method": "r²SCAN+rVV10, corrected for spin–orbit coupling", "program": "our DFT code", "structure_from": "r²SCAN+rVV10", "spin_orbit_shift_from": {"formation energy": "r²SCAN+rVV10+SOC in our DFT code"}, "values": {"formation energy": -1.392}, "vCPU_hours": 1.5, "longest_run": "Our DFT code, r²SCAN+rVV10+SOC single point with band energies (64 atoms, 4 k-points, bands at 12 k-points): 5.7 min on 16 vCPUs (AMD EPYC)", "notes_on_the_results": {"notes": ["Its formation energy is from fcc Sr (space group Fm-3m, ferromagnetic in r²SCAN+rVV10, unlike the real metal; the moments lower it by about 8 meV per atom), grey Sn (space group Fd-3m) and trigonal Se (space group P3_121)."]}}, {"method": "r²SCAN, corrected for spin–orbit coupling", "program": "our DFT code", "structure_from": "r²SCAN", "spin_orbit_shift_from": {"formation energy": "r²SCAN+SOC in our DFT code"}, "values": {"formation energy": -1.37}, "vCPU_hours": 1.5, "longest_run": "Our DFT code, r²SCAN+SOC single point with band energies (64 atoms, 4 k-points, bands at 13 k-points): 5.7 min on 16 vCPUs (AMD EPYC)"}], "hybrid functionals": [{"method": "B3LYP", "program": "our DFT code", "values": {"formation energy": -1.3}, "volume_above_measured_percent": 9.4, "vCPU_hours": 8.3, "longest_run": "Our DFT code, B3LYP single point with band energies (64 atoms, 4 k-points, bands at 1 k-point): 6.3 min on 32 vCPUs (Intel Xeon)"}, {"method": "HSE06", "program": "our DFT code", "values": {"formation energy": -1.299}, "volume_above_measured_percent": 2.6, "vCPU_hours": 6.6, "longest_run": "Our DFT code, check of an input that wasn't run, unfinished: 2.8 min on 32 vCPUs (Intel Xeon)", "notes_on_the_results": {"notes": ["Its formation energy is from fcc Sr (space group Fm-3m, ferromagnetic in the lowest state that our search found in HSE06, unlike the real metal; the moments lower it by about 5 meV per atom), grey Sn (space group Fd-3m) and trigonal Se (space group P3_121)."]}}, {"method": "HSE06+D3", "program": "our DFT code", "values": {"formation energy": -1.407}, "volume_above_measured_percent": -4.9, "vCPU_hours": 7.7, "longest_run": "Our DFT code, r²SCAN+rVV10 relaxation (64 atoms, 32 k-points, 8 steps): 7.3 min on 16 vCPUs (AMD EPYC)", "notes_on_the_results": {"notes": ["Its formation energy is from fcc Sr (space group Fm-3m, ferromagnetic in the lowest state that our search found in HSE06+D3, unlike the real metal; the moments lower it by about 5 meV per atom), grey Sn (space group Fd-3m) and trigonal Se (space group P3_121)."]}}, {"method": "HSEsol", "program": "our DFT code", "values": {"formation energy": -1.337}, "volume_above_measured_percent": -2.0, "vCPU_hours": 382, "longest_run": "Our DFT code, HSEsol single point with band energies, unfinished (64 atoms, 4 k-points, bands at 2 k-points): 10 h on 32 vCPUs (Intel Xeon)", "notes_on_the_results": {"notes": ["Its formation energy is from fcc Sr (space group Fm-3m, ferromagnetic in the lowest state that our search found in HSEsol, unlike the real metal), grey Sn (space group Fd-3m) and trigonal Se (space group P3_121)."]}}, {"method": "PBE0", "program": "our DFT code", "values": {"formation energy": -1.316}, "volume_above_measured_percent": 2.5, "vCPU_hours": 5.5, "longest_run": "Our DFT code, r²SCAN single point with band energies (64 atoms, 8 k-points, bands at 34 k-points): 3.4 min on 16 vCPUs (Intel Xeon)"}, {"method": "r²SCAN0", "program": "our DFT code", "values": {"formation energy": -1.431}, "volume_above_measured_percent": 2.0, "vCPU_hours": 6.2, "longest_run": "Our DFT code, r²SCAN0 single point with band energies (64 atoms, 4 k-points, bands at 1 k-point): 3.8 min on 32 vCPUs (AMD EPYC)", "notes_on_the_results": {"notes": ["Its formation energy is from fcc Sr (space group Fm-3m, ferromagnetic in the lowest state that our search found in r²SCAN0, unlike the real metal), grey Sn (space group Fd-3m) and trigonal Se (space group P3_121)."]}}, {"method": "r²SCANh", "program": "our DFT code", "values": {"formation energy": -1.398}, "volume_above_measured_percent": 2.4, "vCPU_hours": 5.7, "longest_run": "Our DFT code, r²SCAN single point with band energies (64 atoms, 8 k-points, bands at 33 k-points): 3.3 min on 16 vCPUs (AMD EPYC)", "notes_on_the_results": {"notes": ["Its formation energy is from fcc Sr (space group Fm-3m, ferromagnetic in the lowest state that our search found in r²SCANh, unlike the real metal; the moments lower it by about 15 meV per atom), grey Sn (space group Fd-3m) and trigonal Se (space group P3_121)."]}}, {"method": "HSE06, corrected for spin–orbit coupling", "program": "our DFT code", "structure_from": "HSE06", "spin_orbit_shift_from": {"formation energy": "r²SCAN+SOC in our DFT code"}, "values": {"formation energy": -1.297}, "vCPU_hours": 20, "longest_run": "Our DFT code, HSE06+SOC single point with band energies (64 atoms, 4 k-points, bands at 1 k-point): 35 min on 32 vCPUs (AMD EPYC)", "notes_on_the_results": {"notes": ["Its formation energy is from fcc Sr (space group Fm-3m, ferromagnetic in the lowest state that our search found in HSE06, unlike the real metal; the moments lower it by about 5 meV per atom), grey Sn (space group Fd-3m) and trigonal Se (space group P3_121)."]}}]}, "without_a_value": [{"methods": ["HSE06 in VASP"], "why": "It gave no result. The cell is over our size limit for HSE06 in VASP, which counts its volume, electrons and k-points."}, {"methods": ["SCAN in VASP", "OFR2 in VASP"], "why": "It gave no result. It was stopped before it finished."}, {"methods": ["revTPSS in VASP"], "why": "Our set-up doesn't run it."}, {"methods": ["r²SCAN-L in VASP"], "why": "Our set-up doesn't run it."}], "notes_on_the_results": {"notes_on_several_methods": [{"methods": ["r²SCAN", "r²SCAN, corrected for spin–orbit coupling"], "note": "Its formation energy is from fcc Sr (space group Fm-3m, ferromagnetic in r²SCAN, unlike the real metal; the moments lower it by about 8 meV per atom), grey Sn (space group Fd-3m) and trigonal Se (space group P3_121)."}]}}